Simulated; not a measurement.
{"formula": "Ca2Pd6Ge", "space_group": "R-3m", "property": "band gap", "method": {"name": "HSE06, without phonons or spin–orbit coupling", "program": "dft", "known_error": "In our tests HSE06 closed several narrow gaps, of up to 0.3 eV, and an optical one of 0.75 eV. A zero can also be false where the real crystal has a lower symmetry."}, "caution": "The crystal's structure or ground state is in some doubt; see the notes after the results.", "structure": {"cell": {"a": 5.738, "c": 17.002}, "sites": [["Ca", "6c", 0, 0, 0.2719], ["Pd", "18h", 0.1632, 0.8368, 0.5644], ["Ge", "3a", 0, 0, 0]], "relaxed_in": "r²SCAN", "starting_structure": "a guess, made by putting other elements into another crystal's structure, and relaxing or resizing it with learned potentials"}, "values": {"band_gap_eV": 0.0}, "ground_state": {"method": "r²SCAN", "program": "dft", "energy_above_hull_meV_per_atom": 0, "band_gap_eV": 0.0, "magnetic_order": "none"}, "notes_on_the_results": {"notes": ["The remaining notes are on the crystal's structure and ground state.", "Learned potentials relaxed some other structures of this formula and put them higher, and DFT didn't calculate them, so one may still be lower."]}, "run_times": {"this_property": ["HSE06 single point with band energies (9 atoms, 108 k-points, bands at 8 k-points): 45 s on 16 vCPUs (AMD EPYC)."]}}